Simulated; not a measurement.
{"formula": "Y5Pt2Sb", "space_group": "I4/mcm", "property": "surface energy and work function", "of": {"face": "(1 1 0)", "terminations": ["Y2Sb2, with 2 Y at 1.03 Å beneath it as cut", "2 Y, with Pt at 0.20 Å beneath it as cut"]}, "method": {"name": "r²SCAN on a slab", "program": "dft", "known_error": "In our r²SCAN tests, work functions were 0.2 eV too low on average and up to 0.7 (37 faces of 16 crystals), and five elements' mean surface energies within 21% of measurement; compounds' are untested."}, "notes": ["The surface stress is rough: in our test on one face of a metal, it went from 0.8 to 1.9 N/m with the mesh and the thickness.", "The cut breaks 13.4 Y–Y (3.49 to 3.65 Å), 10.7 Y–Pt (2.94 to 3.01 Å) and 10.7 Y–Sb (3.30 Å) bonds per nm², for the two new faces together.", "The slab's two sides differ, so its energy and stress are their means, and any pair of numbers is in the order of the terminations.", "The slab is bare and stoichiometric. A learned potential (PET-OMat) chose its cut and starting positions, from which r²SCAN relaxed it, with its middle held. A reconstruction may have been missed, and no other thickness was tried.", "The values leave out spin–orbit coupling."], "structure": {"cell": {"a": 7.785, "c": 13.557}, "sites": [["Y", "4c", 0, 0, 0], ["Y", "16l", 0.1566, 0.6566, 0.1386], ["Pt", "8h", 0.3615, 0.8615, 0], ["Sb", "4a", 0, 0, 0.25]], "relaxed_in": "r²SCAN", "starting_structure": "a calculated one from the Materials Project", "slab": {"atoms": 32, "thickness_A": 11.0, "surface_cell": {"a": 8.73, "b": 8.73, "gamma": 101.8}}}, "values": {"mean_surface_energy_J_per_m2": 1.22, "work_function_eV": [3.12, 2.97], "mean_tensile_surface_stress_averaged_over_directions_N_per_m": 1.7, "outer_atoms_move_out_from_slab_middle_A": [{"Y": 0.07, "Sb": -0.09}, {"Y": -0.13}]}, "ground_state": {"method": "r²SCAN", "program": "dft", "energy_above_hull_meV_per_atom": 11, "magnetic_order": "none"}, "notes_on_the_results": {"notes": ["Another cut of this face gives 1.24 J/m², as the mean of its two sides.", "Another cut of this face gives 1.24 J/m²."]}, "run_times": {"this_property": ["The learned potential PET-OMat, first guess at the structure, which DFT may not use (16 atoms): 9 s on 4 vCPUs (Intel Xeon).", "The learned potential PET-OMat, screening and relaxations of candidate slabs, 3 runs (at most 112 atoms): from 54 s (1 face) to 3.4 min (13 faces) on 16 vCPUs, summing to 5.2 min.", "r²SCAN relaxation in a fixed cell, 7 runs (cell with vacuum): from 31 s (32 atoms, 25 k-points, 5 steps) to 2.2 min (64 atoms, 15 k-points, 5 steps) on 16 vCPUs, summing to 8.6 min.", "r²SCAN single point, 12 runs: from 28 s (32 atoms, 49 k-points, cell with vacuum) to 3.3 min (64 atoms, 28 k-points, cell with vacuum) on 16 vCPUs, summing to 15 min.", "Together these used 7.7 vCPU-hours.", "These runs were for 7 cuts of its faces together."]}}